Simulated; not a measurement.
{"material": "amorphous Si₁O₁.₇₁N₀.₁₉ on GaSb", "family": "amorphous insulators on silicon, germanium and other cubic channels", "design": {"channel": "GaSb", "host": "Si", "guest": null, "share": 0.4, "nitrogen": 0.1}, "what": "one periodic stack of amorphous Si₁O₁.₇₁N₀.₁₉ and GaSb(001), with two interfaces", "formula": "Ga48N12O116Sb40Si61", "method": "A stack is periodic, with two abrupt interfaces on GaSb(001), and has no native oxide, interlayer, hydrogen or fixed charge. Both of the channel's faces end in Ga. The insulator has just enough extra anions to take the electrons of the faces' cut bonds. The insulator was melted and quenched between the faces by the learned potential PET-MAD, with every mass set to 25 u, under restraints that keep the channel whole, its back bonds free of anions, the anions apart and the film unpolarised. Then r²SCAN relaxed it for up to about eight steps at one k-point, with the channel's inner planes held, and lined up the two sides by the potentials at their atoms. The insulator's edges are medians over 6 cells of the glass alone, which PET-MAD quenched and r²SCAN relaxed. They are from PBE0 with 1/ε∞ of exact exchange, in one snapshot of PET-MAD's zero-point and 300 K vibrations. The channel's edges are HSE06's at r²SCAN's lattice, with the valence edge raised as spin–orbit coupling raises r²SCAN's. The code is our DFT code, but for the channel's lattice and spin–orbit shift and the glass's ε∞, which are VASP's.", "check_against_measurements": {"summary": "This method failed its check, against internal photoemission from one group on 12 channels and photoemission from seven groups on silicon. Between channels, a change in the insulator's conduction edge over the channel's valence edge was 0.68 eV off (root mean square), where 0.5 was allowed and predicting no change gives 0.70. A change of insulator was 0.69 eV off for electrons, against 0.64, and 0.87 for holes, against 0.92. Without silica, both were about twice as far off as predicting no change. Against internal photoemission, the conduction edges of insulators other than silica lay 0.5 eV too low on silicon, on average, and 0.5 eV too high on germanium. Barriers for holes were 0.7 eV too high on average, and Al₂O₃'s and HfO₂'s on silicon 0.9 to 2.3 eV too high. Nine of the alloy channels weren't compared, SiGe among them. The channel's gap, which the barrier for electrons subtracts, is unchecked, as are the density, the permittivity and the bonds.", "properties": {}}, "caveats": ["The potential feels no long-range field, and it sets where the ions near the interface end up, and so the interface's dipole. Melting eight pairs again in r²SCAN moved their mean barriers by up to 0.7 eV, and the standard errors leave that out.", "A stack has a gap if r²SCAN gives it over 0.3 eV at its one k-point. The others are averaged in, and the mean is unsound if they are the majority.", "By our own rule, a cell is partly crystallised if its cations' strongest Bragg peak is over half a perfect crystal's. Glassy ones have 0.15 to 0.4 of it, and some lie between.", "The hybrid's gaps of these glasses can miss those of real films by about 2 eV either way. Silica's is 9.9 eV against a measured 8.9 (Afanas'ev and Stesmans, 2000)."], "this_stack": {"electron_barrier_ev": 3.076, "hole_barrier_ev": 4.954, "r2scan_gap_at_one_k_point_ev": 0.994}, "mean_of_all_stacks": {"electron_barrier_ev": 3.683, "hole_barrier_ev": 4.347, "percent_with_a_gap": 80.0}, "partly_crystallised": false, "strongest_bragg_peak_of_the_cations": 0.151, "mean_atom_of_the_channel_faces": {"bonds_to_insulator_anions": 1.688, "bonds_to_insulator_cations": 0.062, "bonds_along_the_face": 0.0, "share_with_under_four_bonds": 0.312}, "largest_force_left_ev_angstrom": 0.214, "quench_ps": 13.8, "structure_from_learned_potential": {"lattice_angstrom": [[12.272, 0.0, 0.0], [0.0, 12.272, 0.0], [0.0, 0.0, 34.476]], "sites_fractional": [["Ga", 0.0414, 0.0178, 0.4477], ["Ga", 0.221, 0.2223, 0.4376], ["Ga", 0.9525, 0.4927, 0.4314], ["Ga", 0.2901, 0.7894, 0.4458], ["Ga", 0.5303, 0.0319, 0.4548], ["Ga", 0.7319, 0.2194, 0.4448], ["Ga", 0.4729, 0.5013, 0.4476], ["Ga", 0.7498, 0.773, 0.4455], ["Sb", 0.1111, 0.3745, 0.3991], ["Sb", 0.3861, 0.1287, 0.4028], ["Sb", 0.1398, 0.8816, 0.4014], ["Sb", 0.3668, 0.6292, 0.3997], ["Sb", 0.6267, 0.3835, 0.4068], ["Sb", 0.8788, 0.1114, 0.402], ["Sb", 0.6085, 0.8792, 0.4028], ["Sb", 0.8701, 0.6537, 0.3939], ["Ga", 0.9893, 0.2414, 0.3557], ["Ga", 0.2603, 0.0082, 0.3564], ["Ga", 0.0127, 0.76, 0.3542], ["Ga", 0.2447, 0.4998, 0.3562], ["Ga", 0.507, 0.2593, 0.3586], ["Ga", 0.7466, 0.9953, 0.358], ["Ga", 0.4974, 0.7498, 0.3561], ["Ga", 0.7482, 0.5028, 0.3574], ["Sb", 0.125, 0.125, 0.3115], ["Sb", 0.375, 0.375, 0.3115], ["Sb", 0.125, 0.625, 0.3115], ["Sb", 0.375, 0.875, 0.3115], ["Sb", 0.625, 0.125, 0.3115], ["Sb", 0.875, 0.375, 0.3115], ["Sb", 0.625, 0.625, 0.3115], ["Sb", 0.875, 0.875, 0.3115], ["Ga", 0.0, 0.0, 0.267], ["Ga", 0.25, 0.25, 0.267], ["Ga", 0.0, 0.5, 0.267], ["Ga", 0.25, 0.75, 0.267], ["Ga", 0.5, 0.0, 0.267], ["Ga", 0.75, 0.25, 0.267], ["Ga", 0.5, 0.5, 0.267], ["Ga", 0.75, 0.75, 0.267], ["Sb", 0.125, 0.375, 0.2225], ["Sb", 0.375, 0.125, 0.2225], ["Sb", 0.125, 0.875, 0.2225], ["Sb", 0.375, 0.625, 0.2225], ["Sb", 0.625, 0.375, 0.2225], ["Sb", 0.875, 0.125, 0.2225], ["Sb", 0.625, 0.875, 0.2225], ["Sb", 0.875, 0.625, 0.2225], ["Ga", 0.0, 0.25, 0.178], ["Ga", 0.25, 0.0, 0.178], ["Ga", 0.0, 0.75, 0.178], ["Ga", 0.25, 0.5, 0.178], ["Ga", 0.5, 0.25, 0.178], ["Ga", 0.75, 0.0, 0.178], ["Ga", 0.5, 0.75, 0.178], ["Ga", 0.75, 0.5, 0.178], ["Sb", 0.125, 0.125, 0.1335], ["Sb", 0.375, 0.375, 0.1335], ["Sb", 0.125, 0.625, 0.1335], ["Sb", 0.375, 0.875, 0.1335], ["Sb", 0.625, 0.125, 0.1335], ["Sb", 0.875, 0.375, 0.1335], ["Sb", 0.625, 0.625, 0.1335], ["Sb", 0.875, 0.875, 0.1335], ["Ga", 0.9982, 0.0047, 0.0912], ["Ga", 0.2477, 0.2513, 0.0859], ["Ga", 0.0055, 0.4962, 0.0893], ["Ga", 0.2439, 0.7501, 0.0888], ["Ga", 0.5016, 0.0048, 0.087], ["Ga", 0.7407, 0.2581, 0.0911], ["Ga", 0.496, 0.5044, 0.09], ["Ga", 0.7429, 0.7559, 0.0896], ["Sb", 0.1416, 0.4016, 0.0407], ["Sb", 0.356, 0.1034, 0.0443], ["Sb", 0.0925, 0.8602, 0.0478], ["Sb", 0.3678, 0.6169, 0.0438], ["Sb", 0.6029, 0.3643, 0.0454], ["Sb", 0.8749, 0.1394, 0.0505], ["Sb", 0.6503, 0.8959, 0.0408], ["Sb", 0.8558, 0.6085, 0.0507], ["Ga", 0.0202, 0.2494, 0.0106], ["Ga", 0.25, 0.9013, 0.9999], ["Ga", 0.9581, 0.7269, 0.0018], ["Ga", 0.297, 0.4748, 0.9826], ["Ga", 0.4473, 0.2623, 0.0045], ["Ga", 0.776, 0.0493, 0.9925], ["Ga", 0.4896, 0.7753, 0.0184], ["Ga", 0.7502, 0.4682, 0.007], ["O", 0.7335, 0.217, 0.6233], ["O", 0.8457, 0.4716, 0.4662], ["Si", 0.5832, 0.8161, 0.6698], ["O", 0.7312, 0.6604, 0.4791], ["O", 0.6479, 0.5114, 0.7961], ["O", 0.7927, 0.7785, 0.8896], ["O", 0.3639, 0.4153, 0.469], ["O", 0.0762, 0.6526, 0.9162], ["Si", 0.9541, 0.381, 0.8534], ["O", 0.3412, 0.2178, 0.6851], ["Si", 0.1304, 0.187, 0.5078], ["Si", 0.8552, 0.2258, 0.6048], ["O", 0.9032, 0.1241, 0.887], ["Si", 0.7999, 0.6929, 0.925], ["Si", 0.4406, 0.8881, 0.5249], ["Si", 0.3788, 0.2606, 0.9268], ["N", 0.9466, 0.3349, 0.621], ["O", 0.2281, 0.5518, 0.7388], ["N", 0.1976, 0.8092, 0.9574], ["O", 0.8542, 0.8707, 0.6081], ["O", 0.4142, 0.4612, 0.8255], ["O", 0.8432, 0.7769, 0.8099], ["O", 0.3106, 0.2461, 0.6027], ["Si", 0.441, 0.1299, 0.674], ["O", 0.4393, 0.0359, 0.7076], ["O", 0.5899, 0.4307, 0.8622], ["O", 0.427, 0.6083, 0.7151], ["O", 0.8988, 0.9673, 0.7877], ["Si", 0.6352, 0.9798, 0.8176], ["Si", 0.5827, 0.1164, 0.9369], ["Si", 0.6935, 0.5628, 0.7558], ["O", 0.007, 0.2131, 0.5194], ["O", 0.2492, 0.0485, 0.6119], ["Si", 0.6076, 0.5422, 0.8386], ["O", 0.0735, 0.5123, 0.6328], ["O", 0.8361, 0.2406, 0.5597], ["Si", 0.5672, 0.6759, 0.9042], ["N", 0.25, 0.6358, 0.6652], ["O", 0.5579, 0.8476, 0.7148], ["O", 0.8872, 0.7525, 0.6728], ["Si", 0.4923, 0.1398, 0.8619], ["O", 0.9529, 0.8841, 0.861], ["O", 0.142, 0.9319, 0.8939], ["Si", 0.9587, 0.0592, 0.6563], ["O", 0.3567, 0.9151, 0.911], ["O", 0.4096, 0.3574, 0.8955], ["Si", 0.0768, 0.9229, 0.8538], ["Si", 0.4428, 0.6951, 0.5098], ["O", 0.9658, 0.7205, 0.5715], ["Si", 0.5672, 0.4501, 0.6242], ["O", 0.8885, 0.1614, 0.8144], ["Si", 0.2917, 0.3953, 0.5065], ["O", 0.8194, 0.2616, 0.4844], ["Si", 0.9139, 0.4358, 0.7663], ["Si", 0.9771, 0.8289, 0.6958], ["O", 0.0212, 0.4902, 0.8664], ["O", 0.2698, 0.871, 0.639], ["O", 0.1065, 0.1985, 0.615], ["Si", 0.175, 0.1317, 0.9548], ["Si", 0.6691, 0.2573, 0.6612], ["O", 0.4852, 0.8469, 0.6397], ["O", 0.3696, 0.8439, 0.8295], ["O", 0.7535, 0.7, 0.58], ["O", 0.4877, 0.202, 0.9528], ["N", 0.3642, 0.8054, 0.4917], ["O", 0.9319, 0.2482, 0.9535], ["O", 0.2076, 0.4499, 0.8057], ["O", 0.5012, 0.6044, 0.4849], ["Si", 0.0449, 0.2686, 0.6484], ["Si", 0.9969, 0.5511, 0.9075], ["O", 0.029, 0.2707, 0.8518], ["N", 0.5063, 0.0266, 0.8328], ["O", 0.6595, 0.6901, 0.7576], ["Si", 0.4728, 0.3706, 0.8548], ["O", 0.4335, 0.0505, 0.6352], ["O", 0.0818, 0.6475, 0.992], ["O", 0.2792, 0.4555, 0.6114], ["O", 0.4556, 0.6051, 0.914], ["O", 0.6367, 0.5233, 0.5948], ["O", 0.793, 0.4073, 0.9626], ["O", 0.1284, 0.6746, 0.5233], ["O", 0.3628, 0.3624, 0.544], ["O", 0.5382, 0.9945, 0.9448], ["O", 0.6242, 0.5175, 0.7189], ["Si", 0.2696, 0.7639, 0.8398], ["Si", 0.3566, 0.3643, 0.5905], ["O", 0.556, 0.1926, 0.671], ["N", 0.262, 0.5897, 0.9499], ["O", 0.6187, 0.1433, 0.4629], ["Si", 0.0104, 0.6331, 0.5401], ["O", 0.5212, 0.7824, 0.5334], ["O", 0.8676, 0.3594, 0.8896], ["O", 0.0396, 0.4745, 0.76], ["N", 0.5693, 0.881, 0.7901], ["O", 0.253, 0.2203, 0.9361], ["N", 0.1433, 0.1178, 0.4663], ["O", 0.1543, 0.8311, 0.8315], ["Si", 0.5398, 0.5839, 0.6912], ["Si", 0.8699, 0.9416, 0.5003], ["N", 0.9734, 0.1837, 0.6807], ["O", 0.7524, 0.25, 0.6968], ["O", 0.9646, 0.8082, 0.7423], ["O", 0.2159, 0.4924, 0.523], ["O", 0.6956, 0.8728, 0.6574], ["Si", 0.3408, 0.9548, 0.7209], ["O", 0.4118, 0.8588, 0.982], ["Si", 0.969, 0.4702, 0.6051], ["O", 0.2135, 0.3355, 0.7408], ["O", 0.3926, 0.1534, 0.892], ["O", 0.2343, 0.0104, 0.9578], ["N", 0.376, 0.3555, 0.971], ["Si", 0.2012, 0.9899, 0.6501], ["O", 0.9321, 0.631, 0.5028], ["Si", 0.2587, 0.3195, 0.696], ["O", 0.9059, 0.3306, 0.7384], ["O", 0.8537, 0.1225, 0.741], ["O", 0.2069, 0.2959, 0.4942], ["O", 0.073, 0.1137, 0.9265], ["O", 0.6021, 0.6872, 0.6726], ["O", 0.4817, 0.3702, 0.6036], ["Si", 0.7531, 0.5677, 0.5801], ["O", 0.0656, 0.0506, 0.8394], ["Si", 0.832, 0.081, 0.7838], ["O", 0.6445, 0.3832, 0.653], ["O", 0.2843, 0.6494, 0.8157], ["O", 0.7293, 0.931, 0.8464], ["O", 0.7025, 0.0704, 0.7926], ["O", 0.5349, 0.798, 0.9194], ["Si", 0.3103, 0.5571, 0.7021], ["O", 0.8426, 0.0648, 0.5154], ["O", 0.3156, 0.8245, 0.7088], ["O", 0.4956, 0.5239, 0.6531], ["Si", 0.8929, 0.3698, 0.9359], ["Si", 0.3244, 0.6091, 0.9065], ["Si", 0.1692, 0.4496, 0.7608], ["Si", 0.231, 0.905, 0.9252], ["O", 0.8965, 0.4059, 0.8121], ["O", 0.1303, 0.1566, 0.9976], ["N", 0.5998, 0.6605, 0.8575], ["O", 0.3247, 0.4318, 0.6876], ["Si", 0.2138, 0.1635, 0.592], ["O", 0.4818, 0.9953, 0.504], ["O", 0.8494, 0.5263, 0.6096], ["Si", 0.2303, 0.6111, 0.5431], ["Si", 0.8743, 0.1929, 0.5179], ["O", 0.3572, 0.6402, 0.5406], ["Si", 0.8254, 0.8598, 0.653], ["O", 0.8566, 0.7446, 0.963], ["O", 0.2002, 0.6342, 0.5885], ["O", 0.9981, 0.9401, 0.4902], ["O", 0.6742, 0.6492, 0.9328], ["O", 0.3567, 0.9565, 0.7676], ["N", 0.9062, 0.948, 0.6798], ["Si", 0.8513, 0.7868, 0.5722], ["Si", 0.8669, 0.8488, 0.7708], ["O", 0.146, 0.324, 0.6714], ["O", 0.2382, 0.0111, 0.6951], ["Si", 0.6324, 0.8188, 0.7526], ["O", 0.835, 0.8567, 0.5341], ["Si", 0.4611, 0.8913, 0.9379], ["Si", 0.4413, 0.9273, 0.8038], ["O", 0.8714, 0.5917, 0.9083], ["O", 0.4938, 0.252, 0.8356], ["Si", 0.1987, 0.5552, 0.6254], ["Si", 0.4051, 0.931, 0.617], ["O", 0.2854, 0.7257, 0.8854], ["Si", 0.2942, 0.5219, 0.8296], ["O", 0.9043, 0.104, 0.6161], ["O", 0.7549, 0.8674, 0.7466], ["O", 0.6012, 0.1384, 0.891], ["O", 0.1067, 0.8061, 0.6839], ["Si", 0.8139, 0.5705, 0.4953], ["Si", 0.9432, 0.1237, 0.9314], ["Si", 0.8291, 0.8432, 0.8516], ["O", 0.7723, 0.5222, 0.5367], ["O", 0.9975, 0.4521, 0.9403], ["O", 0.8899, 0.0329, 0.9585], ["O", 0.2751, 0.5207, 0.8759], ["O", 0.7999, 0.9047, 0.463], ["Si", 0.8731, 0.225, 0.7133], ["O", 0.8218, 0.5274, 0.7543], ["O", 0.6849, 0.1354, 0.9648], ["Si", 0.9775, 0.1478, 0.8483], ["O", 0.0752, 0.0029, 0.6458], ["Si", 0.2347, 0.7736, 0.6752], ["Si", 0.155, 0.6775, 0.9546], ["O", 0.3987, 0.9188, 0.5709], ["O", 0.0105, 0.512, 0.5617], ["O", 0.194, 0.1454, 0.5468]]}, "structure_after_r2scan": {"lattice_angstrom": [[12.272, 0.0, 0.0], [0.0, 12.272, 0.0], [0.0, 0.0, 34.476]], "sites_fractional": [["Ga", 0.0423, 0.0112, 0.4466], ["Ga", 0.2218, 0.2157, 0.4375], ["Ga", 0.9545, 0.4917, 0.4309], ["Ga", 0.2957, 0.7874, 0.4432], ["Ga", 0.5428, 0.0363, 0.4494], ["Ga", 0.7463, 0.2225, 0.4443], ["Ga", 0.4763, 0.4973, 0.4476], ["Ga", 0.7529, 0.7687, 0.4448], ["Sb", 0.1127, 0.3712, 0.4009], ["Sb", 0.3895, 0.1316, 0.4022], ["Sb", 0.1459, 0.882, 0.4], ["Sb", 0.3683, 0.6228, 0.3994], ["Sb", 0.6328, 0.3834, 0.4075], ["Sb", 0.8827, 0.1083, 0.4012], ["Sb", 0.6123, 0.8752, 0.4022], ["Sb", 0.8758, 0.6547, 0.3937], ["Ga", 0.9907, 0.2416, 0.3555], ["Ga", 0.264, 0.0113, 0.3555], ["Ga", 0.0164, 0.7627, 0.3536], ["Ga", 0.2425, 0.4973, 0.3561], ["Ga", 0.5099, 0.2635, 0.3583], ["Ga", 0.7471, 0.9936, 0.3574], ["Ga", 0.4963, 0.7488, 0.3558], ["Ga", 0.7494, 0.5045, 0.3574], ["Sb", 0.125, 0.125, 0.3115], ["Sb", 0.375, 0.375, 0.3115], ["Sb", 0.125, 0.625, 0.3115], ["Sb", 0.375, 0.875, 0.3115], ["Sb", 0.625, 0.125, 0.3115], ["Sb", 0.875, 0.375, 0.3115], ["Sb", 0.625, 0.625, 0.3115], ["Sb", 0.875, 0.875, 0.3115], ["Ga", 0.0, 0.0, 0.267], ["Ga", 0.25, 0.25, 0.267], ["Ga", 0.0, 0.5, 0.267], ["Ga", 0.25, 0.75, 0.267], ["Ga", 0.5, 0.0, 0.267], ["Ga", 0.75, 0.25, 0.267], ["Ga", 0.5, 0.5, 0.267], ["Ga", 0.75, 0.75, 0.267], ["Sb", 0.125, 0.375, 0.2225], ["Sb", 0.375, 0.125, 0.2225], ["Sb", 0.125, 0.875, 0.2225], ["Sb", 0.375, 0.625, 0.2225], ["Sb", 0.625, 0.375, 0.2225], ["Sb", 0.875, 0.125, 0.2225], ["Sb", 0.625, 0.875, 0.2225], ["Sb", 0.875, 0.625, 0.2225], ["Ga", 0.0, 0.25, 0.178], ["Ga", 0.25, 0.0, 0.178], ["Ga", 0.0, 0.75, 0.178], ["Ga", 0.25, 0.5, 0.178], ["Ga", 0.5, 0.25, 0.178], ["Ga", 0.75, 0.0, 0.178], ["Ga", 0.5, 0.75, 0.178], ["Ga", 0.75, 0.5, 0.178], ["Sb", 0.125, 0.125, 0.1335], ["Sb", 0.375, 0.375, 0.1335], ["Sb", 0.125, 0.625, 0.1335], ["Sb", 0.375, 0.875, 0.1335], ["Sb", 0.625, 0.125, 0.1335], ["Sb", 0.875, 0.375, 0.1335], ["Sb", 0.625, 0.625, 0.1335], ["Sb", 0.875, 0.875, 0.1335], ["Ga", 0.9978, 0.0041, 0.0906], ["Ga", 0.2507, 0.2481, 0.0862], ["Ga", 0.0059, 0.4955, 0.0895], ["Ga", 0.2431, 0.7496, 0.0883], ["Ga", 0.5022, 0.0043, 0.0863], ["Ga", 0.7417, 0.2573, 0.0906], ["Ga", 0.4977, 0.5038, 0.0896], ["Ga", 0.7438, 0.7552, 0.0888], ["Sb", 0.1506, 0.4063, 0.0414], ["Sb", 0.3566, 0.1003, 0.0412], ["Sb", 0.0891, 0.8564, 0.0466], ["Sb", 0.3718, 0.6189, 0.0422], ["Sb", 0.6015, 0.3612, 0.044], ["Sb", 0.8736, 0.137, 0.0485], ["Sb", 0.6533, 0.8982, 0.0388], ["Sb", 0.8543, 0.6033, 0.0495], ["Ga", 0.0331, 0.2478, 0.0179], ["Ga", 0.2417, 0.908, 0.9981], ["Ga", 0.9592, 0.7191, 0.0008], ["Ga", 0.3064, 0.4829, 0.9808], ["Ga", 0.4463, 0.2638, 0.0018], ["Ga", 0.7747, 0.0499, 0.9891], ["Ga", 0.4928, 0.7781, 0.0154], ["Ga", 0.7466, 0.4655, 0.0043], ["O", 0.738, 0.2099, 0.6242], ["O", 0.8345, 0.467, 0.4607], ["Si", 0.573, 0.8304, 0.6658], ["O", 0.736, 0.6596, 0.4801], ["O", 0.6477, 0.513, 0.7902], ["O", 0.7895, 0.7892, 0.8908], ["O", 0.3709, 0.4055, 0.4692], ["O", 0.0777, 0.6507, 0.9145], ["Si", 0.9534, 0.3829, 0.8509], ["O", 0.3496, 0.2138, 0.6853], ["Si", 0.1397, 0.1715, 0.5095], ["Si", 0.859, 0.2139, 0.6046], ["O", 0.9021, 0.1205, 0.8831], ["Si", 0.7996, 0.6939, 0.923], ["Si", 0.4515, 0.8937, 0.5199], ["Si", 0.3778, 0.263, 0.9242], ["N", 0.959, 0.3167, 0.6186], ["O", 0.2382, 0.5448, 0.7396], ["N", 0.1945, 0.8141, 0.9549], ["O", 0.8544, 0.8514, 0.608], ["O", 0.4117, 0.4607, 0.8226], ["O", 0.8318, 0.7781, 0.8105], ["O", 0.317, 0.2292, 0.5997], ["Si", 0.4533, 0.1338, 0.673], ["O", 0.4347, 0.0219, 0.6977], ["O", 0.5928, 0.4292, 0.8562], ["O", 0.4299, 0.6055, 0.7119], ["O", 0.8964, 0.9657, 0.7867], ["Si", 0.6328, 0.9814, 0.8156], ["Si", 0.58, 0.1162, 0.9343], ["Si", 0.6979, 0.565, 0.7506], ["O", 0.0188, 0.1986, 0.5246], ["O", 0.2783, 0.0205, 0.6143], ["Si", 0.6133, 0.5419, 0.8338], ["O", 0.0746, 0.4989, 0.6309], ["O", 0.8376, 0.2303, 0.5595], ["Si", 0.5702, 0.677, 0.8995], ["N", 0.2456, 0.6181, 0.6653], ["O", 0.5548, 0.8489, 0.7123], ["O", 0.8691, 0.7426, 0.6752], ["Si", 0.4885, 0.1414, 0.8591], ["O", 0.9523, 0.8839, 0.8586], ["O", 0.1444, 0.9363, 0.8904], ["Si", 0.9646, 0.0451, 0.6551], ["O", 0.3562, 0.9171, 0.9082], ["O", 0.4143, 0.3585, 0.8927], ["Si", 0.0759, 0.9243, 0.8511], ["Si", 0.4447, 0.6984, 0.5083], ["O", 0.9657, 0.7016, 0.5695], ["Si", 0.5704, 0.4391, 0.6234], ["O", 0.8887, 0.1629, 0.8104], ["Si", 0.3013, 0.3843, 0.5073], ["O", 0.8422, 0.2524, 0.4835], ["Si", 0.9192, 0.4335, 0.7632], ["Si", 0.966, 0.812, 0.6979], ["O", 0.0226, 0.4903, 0.8641], ["O", 0.2312, 0.8343, 0.6387], ["O", 0.1217, 0.1735, 0.6158], ["Si", 0.1721, 0.1371, 0.952], ["Si", 0.6793, 0.2551, 0.6629], ["O", 0.4767, 0.8798, 0.6368], ["O", 0.3662, 0.843, 0.8248], ["O", 0.7557, 0.6826, 0.578], ["O", 0.4833, 0.2001, 0.95], ["N", 0.3713, 0.8094, 0.4888], ["O", 0.9157, 0.2487, 0.9476], ["O", 0.2052, 0.4455, 0.8052], ["O", 0.5023, 0.6065, 0.4834], ["Si", 0.0567, 0.2512, 0.6468], ["Si", 0.995, 0.5525, 0.905], ["O", 0.027, 0.2714, 0.8488], ["N", 0.503, 0.028, 0.8295], ["O", 0.666, 0.693, 0.7534], ["Si", 0.4734, 0.3713, 0.8514], ["O", 0.4644, 0.0886, 0.6279], ["O", 0.0862, 0.6472, 0.9901], ["O", 0.2805, 0.4383, 0.6114], ["O", 0.4579, 0.6063, 0.9083], ["O", 0.6392, 0.5037, 0.5914], ["O", 0.7833, 0.4139, 0.9578], ["O", 0.1304, 0.6609, 0.5225], ["O", 0.3753, 0.357, 0.5447], ["O", 0.5391, 0.9929, 0.941], ["O", 0.6325, 0.531, 0.7114], ["Si", 0.267, 0.7635, 0.8369], ["Si", 0.3618, 0.3505, 0.5908], ["O", 0.5708, 0.1916, 0.679], ["N", 0.267, 0.5965, 0.9476], ["O", 0.6296, 0.1476, 0.4598], ["Si", 0.0132, 0.6156, 0.5381], ["O", 0.5238, 0.7847, 0.5321], ["O", 0.8619, 0.3643, 0.8851], ["O", 0.0431, 0.4777, 0.7567], ["N", 0.5688, 0.8808, 0.7879], ["O", 0.2509, 0.2253, 0.9334], ["N", 0.1439, 0.1115, 0.466], ["O", 0.152, 0.8312, 0.8285], ["Si", 0.5391, 0.5911, 0.6856], ["Si", 0.8727, 0.9327, 0.5003], ["N", 0.9843, 0.1694, 0.6796], ["O", 0.7717, 0.2584, 0.6952], ["O", 0.9523, 0.7967, 0.7443], ["O", 0.2251, 0.4825, 0.5227], ["O", 0.6914, 0.8791, 0.6547], ["Si", 0.3401, 0.9418, 0.7164], ["O", 0.4159, 0.8522, 0.9772], ["Si", 0.9741, 0.453, 0.603], ["O", 0.2126, 0.3308, 0.7397], ["O", 0.388, 0.1565, 0.8886], ["O", 0.2318, 0.0157, 0.9546], ["N", 0.3778, 0.3587, 0.9677], ["Si", 0.1992, 0.9586, 0.6486], ["O", 0.9385, 0.609, 0.4998], ["Si", 0.264, 0.3129, 0.6961], ["O", 0.9241, 0.3222, 0.7379], ["O", 0.8542, 0.1153, 0.7379], ["O", 0.2182, 0.2809, 0.4981], ["O", 0.0688, 0.1207, 0.9244], ["O", 0.5805, 0.7001, 0.6638], ["O", 0.4843, 0.3525, 0.6069], ["Si", 0.7557, 0.5501, 0.5775], ["O", 0.064, 0.051, 0.8355], ["Si", 0.8305, 0.0794, 0.7816], ["O", 0.6493, 0.3787, 0.6532], ["O", 0.2804, 0.6476, 0.8134], ["O", 0.7271, 0.937, 0.8451], ["O", 0.7005, 0.0703, 0.7897], ["O", 0.5354, 0.8004, 0.9122], ["Si", 0.3144, 0.5482, 0.7016], ["O", 0.8507, 0.0557, 0.5164], ["O", 0.3104, 0.8107, 0.7066], ["O", 0.4992, 0.5214, 0.649], ["Si", 0.8837, 0.3707, 0.9321], ["Si", 0.3259, 0.6121, 0.9037], ["Si", 0.1711, 0.446, 0.76], ["Si", 0.2309, 0.9092, 0.9228], ["O", 0.899, 0.4088, 0.8089], ["O", 0.1317, 0.1588, 0.9955], ["N", 0.6074, 0.6596, 0.8531], ["O", 0.3325, 0.4232, 0.6878], ["Si", 0.2267, 0.1398, 0.5917], ["O", 0.4977, 0.9959, 0.4979], ["O", 0.8518, 0.5045, 0.6064], ["Si", 0.2349, 0.6021, 0.5423], ["Si", 0.8856, 0.1829, 0.5189], ["O", 0.3575, 0.6429, 0.5381], ["Si", 0.8205, 0.8521, 0.6527], ["O", 0.8578, 0.7364, 0.9619], ["O", 0.2064, 0.6189, 0.5879], ["O", 0.999, 0.9277, 0.4877], ["O", 0.6735, 0.6502, 0.9295], ["O", 0.3614, 0.9548, 0.7624], ["N", 0.9098, 0.9349, 0.6783], ["Si", 0.853, 0.771, 0.5713], ["Si", 0.8584, 0.8477, 0.7715], ["O", 0.1556, 0.3123, 0.6689], ["O", 0.2334, 0.9945, 0.6924], ["Si", 0.6311, 0.8206, 0.75], ["O", 0.8418, 0.8454, 0.5339], ["Si", 0.4624, 0.8892, 0.934], ["Si", 0.4402, 0.927, 0.8006], ["O", 0.8716, 0.5992, 0.9021], ["O", 0.4921, 0.2523, 0.8321], ["Si", 0.2011, 0.5404, 0.6249], ["Si", 0.4234, 0.9752, 0.6092], ["O", 0.285, 0.7274, 0.8823], ["Si", 0.2919, 0.5207, 0.8281], ["O", 0.9058, 0.0915, 0.6158], ["O", 0.7517, 0.8737, 0.745], ["O", 0.597, 0.1395, 0.8882], ["O", 0.0923, 0.7771, 0.6897], ["Si", 0.8134, 0.5611, 0.4927], ["Si", 0.9378, 0.1269, 0.9282], ["Si", 0.8253, 0.8478, 0.8517], ["O", 0.7742, 0.5081, 0.5337], ["O", 0.9882, 0.4537, 0.9374], ["O", 0.8861, 0.0326, 0.9544], ["O", 0.2751, 0.5212, 0.8743], ["O", 0.7957, 0.9012, 0.4641], ["Si", 0.8869, 0.2186, 0.7124], ["O", 0.824, 0.52, 0.7489], ["O", 0.6818, 0.1366, 0.9621], ["Si", 0.9762, 0.1483, 0.8452], ["O", 0.0779, 0.9889, 0.6398], ["Si", 0.2193, 0.7538, 0.6763], ["Si", 0.1567, 0.6803, 0.9525], ["O", 0.4186, 0.9451, 0.5646], ["O", 0.0153, 0.4945, 0.5596], ["O", 0.2037, 0.1153, 0.5471]]}, "definitions": "The barrier for holes is the channel's valence edge less the insulator's, and that for electrons is the insulator's conduction edge less the channel's. By our own rule, the glass's valence edge passes over one filled level for every 20 anions, which in oxides usually puts it 0.2 to 0.7 eV under the highest, and with nitrogen can put it further. Its conduction edge passes over up to as many empty levels that are spread over fewer than ten atoms.", "run_times": ["r²SCAN and HSE06 on the channel's crystal in our DFT code (8 atoms): 64 s on 16 vCPUs (AMD EPYC).", "melt, quench and vibrations of the glass with PET-MAD, 6 runs (119 atoms): 1,652 to 2,579 s each on 4 vCPUs (AMD EPYC).", "r²SCAN relaxation of the glass in our DFT code, 6 runs (119 atoms): 101 to 241 s each on 16 vCPUs (AMD EPYC, Intel Xeon).", "levels of the glass in our DFT code, once with HSE06 and twice with dielectric-dependent PBE0, 6 runs (119 atoms): 208 to 285 s each on 16 vCPUs (AMD EPYC).", "melt and quench of the insulator on the channel with PET-MAD, 10 runs (277 atoms): 861 to 5,136 s each on 16 vCPUs (AMD EPYC, Intel Xeon).", "r²SCAN relaxation of the stack in our DFT code, 10 runs (277 atoms): 436 to 780 s each on 16 vCPUs (AMD EPYC, Intel Xeon)."]}